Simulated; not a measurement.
{"formula": "MgNi2O4", "space_group": "I4_1/a", "property": "relaxed structure and formation energy", "method": {"name": "r²SCAN+U (U = 2.4 eV on Ni)", "program": "dft", "known_error": "On oxides and halides with a U in our tests, it missed measured formation enthalpies by 0.03 eV per atom and volumes by 1% on average. Its competing phases and elements may have used any of our builds. Put on one zero, their energies agreed within 0.13 meV per atom in nine of ten, but about one magnetic run in fifty ended in another state."}, "notes": ["A learned potential took the relaxation's first steps, and DFT finished it. No distortion of lower symmetry was looked for, except any that an order of spins or orbitals brings, so the crystal may be unstable against one.", "The hull is built from a list of measured and predicted phases of these elements, in the same method. Most of those were relaxed by a learned potential and then loosely by DFT, which in a few left the potential's cell as it was.", "The energies of the metals with a U, and of O₂, F₂ and Cl₂, each have a shift that is fitted to measured formation enthalpies.", "The formation energy is relative to hcp Mg, Ni's fitted energy and O₂'s fitted energy.", "The relaxed crystal is itself among the listed phases, one from the Materials Project.", "In our tests on oxides, the gap in r²SCAN with a U missed measured ones by 0.5 eV on average, and was about as often too wide as too narrow.", "r²SCAN+U can choose the wrong magnetic order, or give one to a crystal that really has none."], "caution": "Some of these results are doubtful; see the notes after them.", "structure": {"origin_choice": 2, "cell": {"a": 5.871, "c": 8.061}, "sites": [["Mg", "4a", 0, 0.25, 0.125], ["Ni", "8d", 0, 0, 0.5], ["O", "16f", 0.0265, 0.0212, 0.7339]], "relaxed_in": "r²SCAN+U (U = 2.4 eV on Ni)", "before_relaxation": {"source": "a calculated one from the Materials Project", "space_group": "I4_1/a", "origin_choice": 2, "cell": {"a": 5.855, "c": 8.068}, "sites": [["Mg", "4a", 0, 0.25, 0.125], ["Ni", "8d", 0, 0, 0.5], ["O", "16f", 0.0261, 0.0223, 0.7335]]}}, "values": {"formation_energy_eV_per_atom": -1.566, "energy_above_hull_meV_per_atom": 33, "band_gap_eV": 0.37, "gap_is_direct": false, "least_direct_gap_eV": 0.83, "density_g_per_cm3": 4.92, "volume_Å3_per_atom": 9.92, "magnetic_order": "ferromagnetic", "kind_of_order_is_decided_in_this_method": true, "net_moment_μB_per_formula_unit": 2.0, "dimensions_of_bonding": 3, "is_polar": false, "nearest_neighbours_Å": {"Ni–O": 1.88, "Mg–O": 1.96}, "neighbours": {"Mg": "4 O at 1.96 Å [MgO₄ tetrahedron]", "Ni": "6 O (2 at 1.88, 2 at 1.90 and 2 at 2.11 Å) [NiO₆ octahedron, uneven bonds, angles 81 to 99°]", "O": "3 Ni (1 at 1.88, 1 at 1.90 and 1 at 2.11 Å) and 1 Mg at 1.96 Å"}, "shortest_distances_of_other_pairs_Å": {"Ni–Ni": 2.89, "Mg–Ni": 3.36, "Mg–Mg": 3.56}, "lowest_mixture_of_other_formulas": [{"formula": "Mg4Ni3O8", "space_group": "I4/mmm", "share_of_atoms": 0.536, "formation_energy_eV_per_atom": -2.152, "structure_is_from": "our own calculations"}, {"formula": "Ni7O8", "space_group": "Fm-3m", "share_of_atoms": 0.383, "formation_energy_eV_per_atom": -1.166, "structure_is_from": "our own calculations"}, {"formula": "O2", "share_of_atoms": 0.082}], "energy_above_that_mixture_meV_per_atom": 33}, "notes_on_the_results": {"notes": ["Through its 4 O, Mg shares corners with 12 Ni. Through its 6 O, Ni shares edges with 6 Ni, and corners with 6 Mg.", "Another structure of this formula, one from our own calculations in space group Imma, lies 30 meV per atom below the crystal. That structure has a formation energy of −1.596 eV per atom and 10.0 Å³ per atom, and is listed with 14 atoms in its primitive cell. On its own mesh of k-points, that structure's gap is 1.2 eV in r²SCAN+U (a full calculation may find another magnetic order, and a gap that differs by about 1 eV).", "Occupations of the d shells' natural orbitals, out of 1 for each spin, with U = 2.4 eV on Ni: Ni, majority 1.00 × 2, 0.99 × 2, 0.59 and minority 1.00 × 3, 0.36, 0.23.", "The electrons with a U may settle in several states, and this is the lowest that a search found in this cell.", "The band gap is indirect, from Γ to a point near k = (0.71, 0.25, 0). Both edges of the gap belong to the majority spin. The least direct gap within one spin lies at a point near k = (0.22, 0.6, 0). Here k is in the reciprocal axes of the conventional cell."]}, "run_times": {"relaxation_and_ground_state": ["The learned potential PET-OMat, first guess at the structure, which DFT may not use (14 atoms): 7 s on 4 vCPUs (Intel Xeon).", "r²SCAN+U single point, 10 runs (14 atoms): from 6 s (5×5×5 k-mesh, light settings) to 12 s (5×5×5 k-mesh, spin-polarised, light settings) on 4 vCPUs (AMD EPYC), summing to 93 s.", "r²SCAN+U single point, 10 runs (spin-polarised): from 8 s (14 atoms, 5×5×5 k-mesh, light settings) to 23 s (14 atoms, 7×7×7 k-mesh) on 16 vCPUs (AMD EPYC), summing to 2.1 min.", "r²SCAN+U search for the lowest filling of the orbitals, 3 runs (14 atoms, 16 k-points, spin-polarised, light settings): 8 to 13 s each on 4 vCPUs (AMD EPYC), summing to 30 s.", "r²SCAN+U relaxation, 2 runs (14 atoms, spin-polarised, 6 steps): 14 s (5×5×5 k-mesh) and 45 s (7×7×7 k-mesh) on 16 vCPUs (AMD EPYC).", "r²SCAN+U single point with band energies, 3 runs (14 atoms, 7×7×7 k-mesh, spin-polarised): from 9 s (bands at 23 k-points) to 13 s (bands at 130 k-points) on 16 vCPUs (AMD EPYC), summing to 33 s.", "Together these used 68 vCPU-minutes."]}}